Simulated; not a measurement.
{"formula": "Ru2SeS3", "space_group": "P2_1", "property": "Seebeck coefficient against doping and temperature", "of": {"carriers": "electrons"}, "method": {"name": "Boltzmann equation at a constant relaxation time, on HSE06's bands with spin–orbit coupling, as our own script fitted them to its levels and r²SCAN's", "program": "The DFT code and BoltzTraP2 26.3.1", "known_error": "In our tests on 16 doped crystals with gaps under 1 eV in r²SCAN, it missed 66 measured coefficients by 20 μV/K in the median, and nine in ten by under 70."}, "notes": ["BoltzTraP2 interpolated the bands from 584 k-points that symmetry leaves distinct, and misses further points near the edges by about 1 meV.", "Each mass is that of one parabolic band with as many electrons and the same conductivity or Seebeck coefficient.", "The values without an axis are for grains of all orientations side by side. In so low a symmetry the axes are the conductivity's principal ones, which are found anew at each doping and temperature.", "While one sign of carrier conducts, the coefficient depends on how the relaxation time changes with energy, and not on its length. The second set of values has scattering in proportion to the density of states, which in doped crystals missed measurements by more, nearly always falling short, and sometimes had the wrong sign.", "The highest power factor is sought among the dopings of 10¹⁷ to 10²¹ per cm³ that give the coefficient the carriers' own sign, and leave the Fermi level within 0.5 eV of the gap.", "Doping only moves the Fermi level in the static crystal's bands, which is crude at 10²¹ per cm³. Phonon drag and polarons are left out, and whether the crystal can be so doped or so heated isn't calculated."], "caution": "Some of these results are doubtful; see the notes after them.", "structure": {"cell": {"a": 5.72, "b": 5.721, "c": 5.724, "beta": 90.69}, "sites": [["Ru", "2a", -0.0001, 0, 0.2594], ["Ru", "2a", 0.4925, 0.5082, 0.2515], ["Se", "2a", 0.1172, 0.8889, 0.8667], ["S", "2a", 0.1155, 0.6205, 0.3681], ["S", "2a", 0.3869, 0.1188, 0.3642], ["S", "2a", 0.3878, 0.3928, 0.8591]], "relaxed_in": "r²SCAN", "starting_structure": "a calculated one from the Materials Project"}, "values": {"net_doping_per_cm3": [1e+18, 1e+19, 1e+20, 1e+21], "seebeck_coefficient_microvolt_per_K": {"300 K": [-367, -180, -53, null], "600 K": [-458, -264, -100, null], "900 K": [-512, -316, -139, null]}, "seebeck_coefficient_with_scattering_by_density_of_states_microvolt_per_K": {"300 K": [-317, -138, -30, null], "600 K": [-406, -215, -63, null], "900 K": [-458, -263, -92, null]}, "seebeck_coefficient_by_axis_microvolt_per_K": {"best conducting": {"300 K": [-367, -180, -53, null], "600 K": [-457, -263, -100, null], "900 K": [-511, -315, -138, null]}, "second": {"300 K": [-367, -180, -53, null], "600 K": [-458, -264, -100, null], "900 K": [-511, -316, -138, null]}, "third": {"300 K": [-368, -181, -53, null], "600 K": [-458, -264, -101, null], "900 K": [-512, -316, -139, null]}}, "conductivity_over_relaxation_time_1e18_per_ohm_m_s": {"300 K": [0.073, 0.73, 6.7, null], "600 K": [0.07, 0.7, 6.5, null], "900 K": [0.067, 0.67, 6.3, null]}, "conductivity_over_relaxation_time_by_axis_1e18_per_ohm_m_s": {"best conducting": {"300 K": [0.075, 0.75, 6.8, null], "600 K": [0.072, 0.71, 6.6, null], "900 K": [0.069, 0.68, 6.4, null]}, "second": {"300 K": [0.074, 0.73, 6.7, null], "600 K": [0.071, 0.7, 6.5, null], "900 K": [0.067, 0.67, 6.3, null]}, "third": {"300 K": [0.071, 0.71, 6.5, null], "600 K": [0.068, 0.68, 6.3, null], "900 K": [0.066, 0.65, 6.1, null]}}, "undoped_seebeck_coefficient_microvolt_per_K": {"900 K": -596}, "undoped_seebeck_coefficient_with_scattering_by_density_of_states_microvolt_per_K": {"900 K": -785}, "undoped_seebeck_coefficient_by_axis_microvolt_per_K": {"best conducting": {"900 K": -588}, "second": {"900 K": -539}, "third": {"900 K": -662}}, "undoped_conductivity_over_relaxation_time_1e18_per_ohm_m_s": {"900 K": 0.0016}, "undoped_conductivity_over_relaxation_time_by_axis_1e18_per_ohm_m_s": {"best conducting": {"900 K": 0.0016}, "second": {"900 K": 0.0016}, "third": {"900 K": 0.0016}}, "undoped_carriers_of_each_sign_per_cm3": {"900 K": 2.1e+16}, "fermi_level_above_the_conduction_band_bottom_eV": {"300 K": [-0.04, 0.03, 0.2, null], "600 K": [-0.15, -0.02, 0.19, null], "900 K": [-0.27, -0.08, 0.16, null]}, "conductivity_mass_in_electron_masses": {"300 K": [0.38, 0.39, 0.42, null], "600 K": [0.4, 0.4, 0.43, null], "900 K": [0.42, 0.42, 0.45, null]}, "seebeck_mass_in_electron_masses": {"300 K": [0.37, 0.37, 0.39, null], "600 K": [0.38, 0.38, 0.39, null], "900 K": [0.38, 0.38, 0.39, null]}, "highest_power_factor_over_relaxation_time_1e10_W_per_m_K2_s": {"300 K": 2.5, "600 K": 6.8, "900 K": 12}, "doping_at_that_power_factor_per_cm3": {"300 K": 2e+19, "600 K": 5e+19, "900 K": 1e+20}, "seebeck_coefficient_at_that_power_factor_microvolt_per_K": {"300 K": -132, "600 K": -137, "900 K": -139}, "gap_of_these_bands_eV": 1.45}, "ground_state": {"method": "r²SCAN", "program": "dft", "energy_above_hull_meV_per_atom": 25, "magnetic_order": "none"}, "notes_on_the_results": {"notes": ["The bands are r²SCAN's, corrected by a fit to HSE06's own levels at 52 k-points. Near the edges the fit misses a point that is left out of it by about 17 meV, on average.", "The bands have a gap of 1.45 eV, against a gap of 0.70 eV in r²SCAN with spin–orbit coupling.", "Within 0.3 eV of their bottom, the conduction bands have minima at Γ (one valley). Near the valence band's top the fit misses one of HSE06's own levels by 34 meV.", "The undoped values hang on the gap, and the coefficient above all on the assumption that electrons and holes have the same relaxation time. At 900 K they hold only for a perfect crystal, since a real one's defects can outnumber so few carriers. At 900 K the coefficient can be tens of μV/K off, since the sums count no state over 18 kT from the Fermi level. At 300 and 600 K the gap is too wide for the sums to give them.", "A null Seebeck coefficient at one doping is where the Fermi level would lie over 0.5 eV beyond the gap, which wasn't calculated.", "The remaining notes are on the crystal's structure and ground state.", "At its size, the gap in r²SCAN is typically 20 to 40% too narrow, by our tests, and can be under half the real one."]}, "run_times": {"this_property": ["r²SCAN+SOC single point with band energies, 9 runs (12 atoms, 96 k-points): from 15 s (bands at 13 k-points) to 88 s (bands at 100 k-points) on 16 vCPUs, summing to 6.3 min.", "Gaussian-process model of a hybrid's correction to the bands, 4 runs: 3 to 6 s each on 4 vCPUs (AMD EPYC), summing to 19 s.", "HSE06+SOC single point with band energies, 3 runs (12 atoms, 3×3×3 k-mesh, light settings): from 88 s (bands at 12 k-points) to 1.9 min (bands at 18 k-points) on 16 vCPUs (AMD EPYC), summing to 5.2 min.", "BoltzTraP2, band interpolation and Boltzmann transport (12 atoms, 24 bands, 584 irreducible k-points): 10 s on 4 vCPUs (AMD EPYC).", "BoltzTraP2, band interpolation and search for valleys (12 atoms, 24 bands, 584 irreducible k-points): 5 s on 4 vCPUs (AMD EPYC).", "Together these used 3.1 vCPU-hours."]}}